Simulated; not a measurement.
{"formula": "Ni4Sn3Sb", "space_group": "Pmm2", "property": "surface energy and work function", "of": {"face": "(0 1 0)", "terminations": ["half a plane of Ni, with SnSb at 1.25 Å beneath it as cut", "half a plane of Ni, with 2 Sn at 1.26 Å beneath it as cut"]}, "method": {"name": "r²SCAN on a slab", "program": "dft", "known_error": "In our r²SCAN tests, work functions were 0.2 eV too low on average and up to 0.7 (37 faces of 16 crystals), and five elements' mean surface energies within 21% of measurement; compounds' are untested."}, "notes": ["The slab has no spin, so any moment that Ni would take up at the face is left out.", "The surface stress is rough: in our test on one face of a metal, it went from 0.8 to 1.9 N/m with the mesh and the thickness.", "The cut leaves half of one plane on each side, and a face that ends in a whole plane can have very different values.", "The cut breaks 14.9 Ni–Sn (2.59 to 2.61 Å), 7.4 Ni–Ni (2.52 to 2.55 Å) and 7.4 Ni–Sb (2.59 Å) bonds per nm², for the two new faces together.", "The slab's two sides differ, so its energy and stress are their means, and any pair of numbers is in the order of the terminations.", "The slab is bare and stoichiometric. A learned potential (PET-OMat) chose its cut and starting positions, from which r²SCAN relaxed it, with its middle held. A reconstruction may have been missed, and no other thickness was tried.", "The values leave out spin–orbit coupling."], "values": {"mean_surface_energy_J_per_m2": 1.74, "work_function_eV": [4.11, 3.97], "mean_tensile_surface_stress_averaged_over_directions_N_per_m": 1.2, "outer_atoms_move_out_from_slab_middle_A": [{"Ni": -0.2}, {"Ni": -0.23}]}, "structure": {"cell": {"a": 3.946, "b": 5.046, "c": 6.824}, "sites": [["Ni", "2g", 0, 0.2505, 0], ["Ni", "2h", 0.5, 0.2524, 0.4935], ["Sn", "1a", 0, 0, 0.3336], ["Sn", "1b", 0, 0.5, 0.6644], ["Sn", "1c", 0.5, 0, 0.8271], ["Sb", "1d", 0.5, 0.5, 0.1623]], "relaxed_in": "r²SCAN", "starting_structure": "a guess, made by putting other elements into another crystal's structure, and relaxing or resizing it with learned potentials", "slab": {"atoms": 24, "thickness_A": 15.1, "surface_cell": {"a": 3.95, "b": 6.82, "gamma": 90.0}}}, "ground_state": {"method": "r²SCAN", "program": "dft", "energy_above_hull_meV_per_atom": 0, "magnetic_order": "none"}, "notes_on_the_results": {"notes": ["Another cut of this face gives 1.77 J/m², as the mean of its two sides.", "Another cut of this face gives 1.71 J/m²."]}, "run_times": {"this_property": ["The learned potential PET-OMat, first guess at the structure, which DFT may not use (8 atoms): 9 s on 4 vCPUs (AMD EPYC).", "The learned potential PET-OMat, screening and relaxations of candidate slabs, 4 runs (at most 112 atoms): from 45 s (1 face) to 3.9 min (14 faces) on 16 vCPUs (AMD EPYC), summing to 6.6 min.", "r²SCAN relaxation in a fixed cell, 7 runs (cell with vacuum): from 31 s (24 atoms, 50 k-points, 4 steps) to 6.4 min (48 atoms, 30 k-points, 4 steps) on 16 vCPUs, summing to 13 min.", "r²SCAN single point, 11 runs: from 19 s (8 atoms, 1,568 k-points) to 5.9 min (48 atoms, 56 k-points, cell with vacuum) on 16 vCPUs, summing to 16 min.", "Together these used 9.7 vCPU-hours.", "These runs were for 7 cuts of its faces together."]}}